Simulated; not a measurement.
{"formula": "Ag2CdGeO4", "space_group": "I-4", "property": "plasma frequency and Fermi velocity", "method": {"name": "r²SCAN", "program": "The DFT code and BoltzTraP2 26.3.1", "known_error": "In our tests on 28 metals, its plasma frequencies missed the measured ones by 13% in the median and were mostly too high, most of all in the magnets Fe and FeSn, at 1.7 and 2.6 times the measured."}, "notes": ["The remaining notes are on the crystal's structure and ground state.", "r²SCAN puts Cu's and Ag's filled d levels too high, so such a compound's gap is typically 0.8 to 1.5 eV too narrow, and can close."], "caution": "Some of these results are doubtful; see the notes after them.", "values": {"plasma_frequency_eV": null, "rms_fermi_velocity_1e5_m_per_s": null, "resistivity_times_mean_free_path_1e-16_ohm_m2": null}, "structure": {"cell": {"a": 5.94, "c": 6.317}, "sites": [["Ag", "2a", 0, 0, 0], ["Ag", "2c", 0, 0.5, 0.25], ["Cd", "2b", 0, 0, 0.5], ["Ge", "2d", 0, 0.5, 0.75], ["O", "8g", 0.1602, 0.3208, 0.5863]], "relaxed_in": "r²SCAN", "starting_structure": "a calculated one from the Alexandria database"}, "ground_state": {"method": "r²SCAN", "program": "dft", "energy_above_hull_meV_per_atom": 72, "magnetic_order": "none"}, "notes_on_the_results": {"notes": ["BoltzTraP2 interpolated the bands from 708 irreducible k-points. The sums over the Fermi surface are at 300 K, without spin–orbit coupling. The plasma frequency is Drude's, unscreened. All electrons are taken to have one mean free path λ, which isn't calculated. Correlations that make electrons heavier are left out. The figures below failed a check, so they are only a guide, and aren't given as values.", "The plasma frequency is 0.43 eV in the ab plane and 0.37 along c, with a root mean square of 0.41. The root-mean-square velocity is 2.24 × 10⁵ m/s. On their own k-mesh, these sums have 0.018 states per eV and atom at the Fermi level.", "The resistivity times λ is 714 × 10⁻¹⁶ Ω m² in the ab plane and 1100 along c, with a harmonic mean of 814. A product of over 999 isn't given as a value, since it is only rough, and the k-mesh's noise can make it far too low.", "With under 0.02 states per eV and atom at the Fermi level the sums are unsure, since the k-meshes may miss or misjudge such small pockets of carriers."]}, "run_times": {"this_property": ["r²SCAN single point with band energies (8 atoms, 500 k-points, bands at 105 k-points): 16 s on 4 vCPUs (AMD EPYC).", "r²SCAN single point with band energies, 4 runs (8 atoms, 500 k-points): from 11 s (bands at 320 k-points) to 24 s (bands at 708 k-points) on 16 vCPUs (AMD EPYC), summing to 63 s.", "BoltzTraP2, band interpolation and Boltzmann transport, 3 runs (8 atoms, 2 bands): from 3 s (105 irreducible k-points) to 4 s (708 irreducible k-points) on 4 vCPUs (AMD EPYC), summing to 10 s.", "Together these used 19 vCPU-minutes."]}}